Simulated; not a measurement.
{"step": "CH3CH(CH2)OH* → CH3C(CH2)OH* + H*", "face": "Mo(110)", "about": "Part of a network of reactions for the thermal atomic layer deposition of Mo on itself. The slab was cut from the crystal at rev-vdW-DF2's lattice (a = 3.149 Å), and is 6.7 Å thick, with its lowest 50% of atoms held. In rev-vdW-DF2's tests of this slab with Cl, CO and an adatom, a finer k-mesh than the energies' moved an energy of adsorption by up to 0.03 eV (1.5%), a wider cell (where the site was the same) by 0.02 eV (0.8%), and more held layers by 0.02 eV (0.9%), where the percentages are of those energies' mean size. ", "method": "Plane-wave PAW DFT in our DFT code. rev-vdW-DF2 made the structures and vibrations, from starts that learned potentials proposed, and r²SCAN+rVV10, optB88-vdW and RPBE are single points on those structures. optB88-vdW is close kin to rev-vdW-DF2, so their agreement shows little, and RPBE has no dispersion, so it binds large fragments too weakly. A star marks what is adsorbed. Each fragment is alone in its cell on a clean face, where a film that grows is crowded and rough. Energies are electronic, with no zero-point energy unless they say so. The slab is Mo64, with its lowest 32 atoms held, in a cell of 1.12 nm² by 25 Å, with a dipole correction. Its k-mesh is 2×2 shifted for structures and 3×3 for energies, which are extrapolated from a Gaussian smearing of 0.2 eV. Each energy had a search for lower electronic states. rev-vdW-DF2's also tested for a magnet, and the other methods have spin only where it found one. Wavenumbers are with the slab held still, so by the reduced mass the stretch of a bond to one of its atoms is too low, by up to about half where that atom is much the lighter. Reactants and products are each at their lowest found, and apart, from runs that aren't among those timed here. Atoms count as bonded within 1.22 times the sum of their covalent radii plus 0.1 Å, and hollows of different stacking aren't told apart.", "search": "The learned potential PET-MAD began 18 scans and 40 guesses with the bonds half made, and refined the lowest, which it also tried at 24 other places. Another learned potential climbed from 32 copies of the lowest tops. DFT tried 3 of the lowest paths, and a lower one may exist. Moves between sites and conformers are taken to be faster than the step. One calculator jumped between all these structures, which is the likely cause of any warning on its trajectory's energy.", "known_errors": ["Against 15 barriers of small molecules on Ru, Rh, Ir and NiAl, derived from measurements (three are those of functionals that match molecular beams, one of them RPBE), the mean absolute error was 0.41 eV (46% of the mean size) in rev-vdW-DF2, 0.50 (55%) in r²SCAN+rVV10, 0.35 (39%) in optB88-vdW and 0.16 (18%) in RPBE. On average rev-vdW-DF2 put the 7 from the gas 0.56 eV (77%) too low, the 5 splittings on the surface 0.29 eV (31%) too low and the 3 recombinations 0.28 eV (22%) too high. In rev-vdW-DF2, 29 differences between them of over 0.2 eV (0.87 on average) were 58% off, and 86% had the right sign. So rev-vdW-DF2 missed our pass mark (0.2 eV and 25%, with differences under 50% off and 85% right in sign). RPBE met it. Trends between faces are barely tested. No measured case had a halogen, a precursor or a large ligand, or was on Mo or a silicide.", "A random 162 steps were searched again on PET-MAD alone, about three times as hard and from another seed. In rev-vdW-DF2 its top was over 0.1 eV lower (about 14% of a typical barrier) in 24, and that much higher in 11. Only 10 of the lower ones were converged saddles that lead to the products, and those were at most 0.5 eV lower.", "As a test of the program alone, VASP made r²SCAN+rVV10 single points on the same structures for 1099 steps of smaller fragments without spin. Its barriers differed from our DFT code's by a mean 0.004 eV (0.6% of their mean size), and by at most 0.03."], "outcome": "The top is a saddle that was converged on DFT's forces, with a negative curvature along its mode. DFT relaxations from its two sides gave the structures before and after it. Those could stop at 0.05 eV/Å, so either may be a shelf and no true minimum.", "top_above_the_reactants_eV": {"rev-vdW-DF2": 0.25, "r²SCAN+rVV10": 0.27, "optB88-vdW": 0.37, "RPBE": 0.34, "range": "0.12 eV, 39% of their mean size (0.12 eV without RPBE)"}, "reaction_energy_eV": {"rev-vdW-DF2": -0.54, "r²SCAN+rVV10": -0.56, "optB88-vdW": -0.45, "RPBE": -0.43, "range": "0.13 eV, 26% of their mean size (0.11 eV without RPBE)", "signs": "agree"}, "rates": {"about": "By transition-state theory, at kT/h over the highest in free energy of the top and the two sides, with no tunnelling, diffusion or count of equivalent paths. Where two fragments meet, a constant is per site, and is to be multiplied by both coverages. The adsorbate's atoms vibrate harmonically on a rigid slab, with imaginary modes and those under 50 cm⁻¹ raised to that, which understates the entropy of what is loosely bound.", "°C": [200, 300, 400], "forward": {"rev-vdW-DF2_zero_point_change_to_the_top_eV": -0.17, "rev-vdW-DF2_prefactor_over_the_top_at_300_°C_per_s": "3.6e+12", "log10_rate_constant_per_s": {"rev-vdW-DF2": [11.7, 11.9, 12.1], "r²SCAN+rVV10": [11.5, 11.7, 11.9], "optB88-vdW": [10.4, 10.8, 11.1], "RPBE": [10.8, 11.1, 11.4], "range": [1.3, 1.1, 1.0], "range_without_RPBE": [1.3, 1.1, 1.0]}}, "backward": {"rev-vdW-DF2_zero_point_change_to_the_top_eV": 0.01, "rev-vdW-DF2_prefactor_over_the_top_at_300_°C_per_s": "7.8e+12", "log10_rate_constant_per_s": {"rev-vdW-DF2": [4.4, 5.9, 7.0], "r²SCAN+rVV10": [4.0, 5.6, 6.7], "optB88-vdW": [4.1, 5.6, 6.7], "RPBE": [4.6, 6.1, 7.1], "range": [0.6, 0.5, 0.4], "range_without_RPBE": [0.4, 0.3, 0.3]}}}, "in_rev-vdW-DF2": {"apart": {"CH3CH(CH2)OH*": "C to 2 Mo; H to 1 Mo; O to 2 Mo", "CH3C(CH2)OH*": "C to 3 Mo; H to 1 Mo; C to 1 Mo; O to 1 Mo", "H*": "H to 3 Mo"}, "along_the_path": {"before": {"eV_against_the_top_on_the_structures_mesh": -0.11, "parting_C4–H5_Å": 1.17, "bonded": "C to 3 Mo; H to 1 Mo (×2); C to 1 Mo; O to 1 Mo"}, "top": {"eV_against_the_top_on_the_structures_mesh": 0.0, "parting_C4–H5_Å": 1.44, "bonded": "C to 3 Mo; H to 1 Mo (×2); C to 1 Mo; O to 1 Mo"}, "after": {"eV_against_the_top_on_the_structures_mesh": -0.72, "parting_C4–H5_Å": 2.6, "bonded": "C to 3 Mo; H to 1 Mo; C to 1 Mo; H to 3 Mo; O to 1 Mo"}}, "at_the_top": {"bonds_to_the_slab_Å": {"C1–Mo(s)": [2.34, 2.41, 2.41], "H3–Mo(s)": [2.05], "C4–Mo(s)": [2.32], "H5–Mo(s)": [1.8], "O10–Mo(s)": [2.35]}, "own_bonds_Å": {"C1–H3": 1.16, "C1–C4": 1.5, "C4–C6": 1.51, "C4–O10": 1.45}, "bader_charge_e": -0.7, "bader_charges_e": {"C1": -0.44, "C4": 0.3, "C6": 0.03, "O10": -1.07}, "work_function_eV": {"clean": 4.84, "with_it": 4.06}, "d_band_centre_of_the_bonded_atoms_when_clean_eV": -0.21, "largest_move_of_a_slab_atom_Å": 0.14, "wavenumbers_cm-1": "799i 115 124 172 224 235 283 362 429 464 490 542 657 745 820 893 968 1025 1079 1111 1136 1261 1331 1354 1426 1432 1743 2360 2787 2932 3003 3023 3450", "structure_Å": "C1 0.00 0.00 1.74; H2 -0.75 0.61 2.30; H3 -0.28 -1.09 1.98; C4 1.39 0.21 2.28; H5 2.42 0.87 1.53; C6 1.54 0.98 3.57; H7 1.09 0.41 4.40; H8 1.03 1.95 3.47; H9 2.60 1.18 3.79; O10 2.03 -1.10 2.33; H11 2.97 -0.98 2.57; Mo(s) -0.42 -1.61 0.00; Mo(s) -1.38 1.00 0.04; Mo(s) 1.34 0.98 0.09; Mo(s) 2.38 -1.69 0.08"}}, "run_times": ["a search for a fragment's poses with the learned potential PET-MAD (75 atoms): 470 s on 16 vCPUs (AMD EPYC).", "a search for a step's saddles with the learned potential PET-MAD (75 atoms): 621 s on 16 vCPUs (AMD EPYC).", "rev-vdW-DF2 search for a saddle and its ends in our DFT code, with the learned potential PET-MAD choosing the steps (75 atoms): 976 s on 16 vCPUs (AMD EPYC).", "rev-vdW-DF2 relaxation of a slab in our DFT code (64 atoms): 29 s on 16 vCPUs (AMD EPYC).", "rev-vdW-DF2 single point on a slab in our DFT code, with a search for lower electronic states, 3 runs (64 to 75 atoms): 20 to 405 s each on 16 vCPUs (AMD EPYC).", "r²SCAN+rVV10 single point on a slab in our DFT code, with a search for lower electronic states, 2 runs (64 to 75 atoms): 166 to 168 s each on 16 vCPUs (AMD EPYC).", "optB88-vdW single point on a slab in our DFT code, with a search for lower electronic states, 2 runs (64 to 75 atoms): 41 to 70 s each on 16 vCPUs (AMD EPYC).", "RPBE single point on a slab in our DFT code, with a search for lower electronic states, 2 runs (64 to 75 atoms): 45 to 60 s each on 16 vCPUs (AMD EPYC).", "searches for saddles and their ends with a learned potential, and not DFT (75 atoms): 16 s on one shared H100.", "rev-vdW-DF2 force constants of an adsorbate by finite differences in our DFT code, 2 runs (75 atoms): 725 to 747 s each on 16 vCPUs (AMD EPYC)."]}